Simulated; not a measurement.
{"step": "Mo(CO)6* → Mo(CO)5* + CO*", "covered_by": "CO*, 14 in the cell, or 8.5 a nm²", "face": "tetragonal MoSi₂(112)", "about": "Part of a network of reactions for the thermal atomic layer deposition of MoSi2 on itself. The slab was cut from the crystal at rev-vdW-DF2's lattice (a = 3.215, c = 7.867 Å), and is 8.3 Å thick, with its lowest 57% of atoms held and Si outermost. In rev-vdW-DF2 it had the lowest surface energy of 19 endings of 9 low-index faces that aren't polar, each in its smallest cell, at chemical potentials midway between those of the film's equilibria with its two neighbouring solids. In rev-vdW-DF2's tests of this slab with Cl, CO and an adatom, a finer k-mesh than the energies' moved an energy of adsorption by up to 0.02 eV (1.8%), a wider cell (where the site was the same) by 0.03 eV (2.3%), and more held layers by 0.09 eV (7.4%), where the percentages are of those energies' mean size. Its outer atoms shift off their symmetric places, in patterns that lie within 0.02 eV a cell of one another. The film is taken to be this form of the crystal, though it may grow in another, or be amorphous.", "method": "Plane-wave PAW DFT in our DFT code. rev-vdW-DF2 made the structures and vibrations, from starts that learned potentials proposed, and r²SCAN+rVV10, optB88-vdW and RPBE are single points on those structures. optB88-vdW is close kin to rev-vdW-DF2, so their agreement shows little. RPBE has no dispersion, so it binds large fragments too weakly, to the slab and to each other. A star marks what is adsorbed. Energies are electronic, with no zero-point energy unless they say so. PET-MAD ran with D3 dispersion. The slab is Mo32Si80, with its lowest 64 atoms held, in a cell of 1.65 nm² by 30 Å, with a dipole correction. Its k-mesh is 2×2 shifted for structures and 2×2 shifted for energies, which are extrapolated from a Gaussian smearing of 0.2 eV. Each energy had a search for lower electronic states. rev-vdW-DF2's also tested for a magnet, and the other methods have spin only where it found one. In a bond or a structure the slab's atoms are marked (s) and the layer's (l), and z is from the slab's highest atom under the layer alone. Atoms count as bonded within 1.22 times the sum of their covalent radii plus 0.1 Å, and hollows of different stacking aren't told apart. Wavenumbers are with the slab held still, so by the reduced mass the stretch of a bond to one of its atoms is too low, by up to about half where that atom is much the lighter. The layer is held still too, so the stretch of a heavy atom's bond to one of its light atoms can be several times too low. The layer's copies are spectators, and whatever the equation names is added to them. Every structure has that same count, which stay whole on the slab but are arranged anew, and its energy is taken against the layer alone, as its own search arranged it, which needn't be the lowest way. What is added can squeeze the spectators into the rest of a small cell, which can cost more than on a wide face at this coverage. Only a metal atom that is added, bare or in a complex, may bond to spectators, and not if one of its ligands is their like. Any other bond to one counts as another species, and so as another step. Whether such a layer would form, or last at a process's temperature, isn't tested here. Each reactant and product is at its lowest found, in a cell of its own with the whole layer. But Mo(CO)6* was sought by landing the free molecule, so a lower form may lie behind a barrier. A path may pass through such a form, and the values still count from the given one.", "the_layer_alone_in_rev-vdW-DF2": {"copies_by_their_bonds": {"C to 1 Si": 6, "C to 1 Mo": 6, "C to 2 Si": 2}, "it_rebuilds_the_face": "It moves atoms of the slab by up to about 1.3 Å."}, "search": "The learned potential PET-MAD began 18 scans and 40 guesses with the bonds half made, tried tops in 112 further arrangements of the spectators, and refined the lowest.", "known_errors": ["Against 15 barriers of small molecules on Ru, Rh, Ir and NiAl, derived from measurements (three are those of functionals that match molecular beams, one of them RPBE), the mean absolute error was 0.41 eV (46% of the mean size) in rev-vdW-DF2, 0.50 (55%) in r²SCAN+rVV10, 0.35 (39%) in optB88-vdW and 0.16 (18%) in RPBE. On average rev-vdW-DF2 put the 7 from the gas 0.56 eV (77%) too low, the 5 splittings on the surface 0.29 eV (31%) too low and the 3 recombinations 0.28 eV (22%) too high. In rev-vdW-DF2, 29 differences between them of over 0.2 eV (0.87 on average) were 58% off, and 86% had the right sign. So rev-vdW-DF2 missed our pass mark (0.2 eV and 25%, with differences under 50% off and 85% right in sign). RPBE met it. Trends between faces are barely tested. No measured case had a halogen, a precursor or a large ligand, or was on Mo or a silicide.", "In all 26 whole reactions that were checked against tabulated enthalpies (of metal halides, carbonyls and RuO₄), all four methods put the way from the gaseous precursor to the film too far uphill, by a mean 1.6 to 1.9 eV a molecule (47% to 57% of the mean size). Their spread doesn't show this error, and how it's shared among the steps is unknown.", "That check is of clean faces. Among spectators only two values were checked, water's binding among O on Ru and CO's barrier to burning among O on Rh (with 0.44 of a layer, against the measured 0.5), and the mean absolute error was 0.18 eV (20% of the mean size) in rev-vdW-DF2, 0.33 (37%) in r²SCAN+rVV10, 0.18 (21%) in optB88-vdW and 0.27 (30%) in RPBE. These are too few for a pass.", "A lower arrangement may exist. A fragment that is no step's reactant has seldom had such a start.", "Of 161 random states and tops on covered faces, a search twice as long from another seed found one lower by over 0.1 eV for 29 (18%), by 1.12 eV at most, and only a higher one for 25. It found one for 1 of the 2 that had none.", "In 14 random cases with no spin in the narrower cells, VASP's r²SCAN+rVV10 gave the saddles' heights over their two ends within 0.008 eV of this program's on average (1.0% of their mean size), and 0.04 eV at worst."], "outcome": "Its barrier is unknown, which doesn't show that the step is slow. At the top that was found, a spectator had reacted or been pushed off, or an atom of the slab had left its site. That may mean that the layer leaves it no room or reacts with it, or only that the search failed.", "doubts": ["Some of these results are doubtful; see the notes after them."], "notes_on_the_results": {"doubts": ["Mo(CO)6*, with the layer, moves an atom of the slab by about 1.66 Å, so it doesn't simply lie on the face as that was cut.", "In rev-vdW-DF2 3 of 4 starts of Mo(CO)6* didn't stay as they were. The lowest of those moved an atom of the surface by 2.2 Å, 1.29 eV below the given state, which may be short-lived.", "In rev-vdW-DF2 1 of 4 starts of Mo(CO)6* on the clean face didn't stay as they were. The lowest of those became Mo(CO)5* + CO*, 0.20 eV below the given state, which may be short-lived."]}, "run_times": ["a search for a fragment's layers with the learned potential PET-MAD (176 atoms): 10,150 s on 16 vCPUs (AMD EPYC).", "anneals by molecular dynamics, and relaxations with a learned potential, and not DFT (140 atoms): 82 s on one shared H100.", "relaxations with a learned potential, and not DFT (140 atoms): 3 s on one shared H100.", "rev-vdW-DF2 relaxation of a slab in our DFT code, 7 runs (140 atoms): 502 to 1,872 s each on 16 vCPUs (AMD EPYC, Intel Xeon).", "rev-vdW-DF2 single point on a slab in our DFT code, with a search for lower electronic states, 4 runs (140 to 153 atoms): 84 to 572 s each on 16 vCPUs (AMD EPYC, Intel Xeon).", "a search for a fragment's poses with the learned potential PET-MAD (125 atoms): 2,367 s on 16 vCPUs (AMD EPYC).", "a search for a step's saddles with the learned potential PET-MAD, 2 runs (125 to 153 atoms): 2,183 to 5,127 s each on 16 vCPUs (AMD EPYC, Intel Xeon).", "a search for a fragment's poses among spectators with the learned potential PET-MAD (153 atoms): 1,906 s on 16 vCPUs (AMD EPYC).", "rev-vdW-DF2 search for a saddle and its ends in our DFT code, with the learned potential PET-MAD choosing the steps (153 atoms): 2,372 s on 16 vCPUs (AMD EPYC).", "r²SCAN+rVV10 single point on a slab in our DFT code, with a search for lower electronic states, 2 runs (140 to 153 atoms): 213 to 292 s each on 16 vCPUs (Intel Xeon).", "optB88-vdW single point on a slab in our DFT code, with a search for lower electronic states, 2 runs (140 to 153 atoms): 80 to 114 s each on 16 vCPUs (Intel Xeon).", "RPBE single point on a slab in our DFT code, with a search for lower electronic states, 2 runs (140 to 153 atoms): 57 to 89 s each on 16 vCPUs (Intel Xeon).", "rev-vdW-DF2 force constants of an adsorbate by finite differences in our DFT code, 3 runs (153 atoms): 1,175 to 1,667 s each on 16 vCPUs (Intel Xeon)."]}